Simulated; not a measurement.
{"formula": "Y2RhPd", "space_group": "Fm-3m", "property": "orbital make-up of the electronic states", "method": {"name": "r²SCAN, with Löwdin's projections of the states", "program": "our DFT code", "known_error": "In our tests on 61 crystals, our DFT code and VASP agreed within 0.05 eV on a centre and 1 point on a share nine times in ten, but another choice of orbitals often changes a share by 10 to 60% of itself, and typically moves a centre by 0.1 eV, or by 0.3 for an early metal's d and 0.7 for a metal's p."}, "notes": ["Our DFT code projects the states on free atoms' orbitals, made orthogonal by Löwdin's method, and our own script averages over energy, so counts and shares are approximate.", "A shell's centre is the mean energy of the middle 80% of its filled states, over all its element's atoms, and its marks are the means around their 10% and 90% points. Its count includes its share of the bonds, so a formally empty shell has one too.", "Energies are from the Fermi level, and states are counted down to −12 eV, or −17 for Y 4d. A shell may have gaps between its marks, so its centre is a mean and needn't be a level. Weight in a distant band can pull a mark far out, and the centre too.", "Densities of states are of both spins, and are converged to about 5%, except beside narrow peaks and in dips. Those at the Fermi level are averaged over about 0.1 eV, so beside a steep edge they take in its tail.", "The rest of the states lies in shells that aren't named, such as most elements' outer s, or in no orbital, as between the atoms. Most metals' empty p shells aren't projected on, so their neighbours' counts and shares take in part of that weight.", "The d shell of Y is wide enough to take in part of the neighbours' states, so its weight in the filled states and at the Fermi level can be too high."], "values": {"filled_shells": {"Y 4d": {"electrons_per_atom": 2.0, "centre_eV": -2.53, "lower_mark_eV": -4.1, "upper_mark_eV": -0.5}, "Rh 4d": {"electrons_per_atom": 8.4, "centre_eV": -2.38, "lower_mark_eV": -3.5, "upper_mark_eV": -1.5}, "Pd 4d": {"electrons_per_atom": 9.3, "centre_eV": -3.52, "lower_mark_eV": -4.1, "upper_mark_eV": -2.2}}, "states_at_the_fermi_level_per_eV_per_atom": 0.51, "mean_states_per_eV_per_atom_in_ranges_from_the_fermi_level": {"−1.5 to 0 eV": 0.46, "−0.3 to 0 eV": 0.48, "0 to 0.3 eV": 0.54, "0 to 1.5 eV": 0.72}, "shares_at_the_fermi_level_percent": {"Y 4d": 46, "Rh 4d": 22, "Pd 4d": 8, "the rest": 25}, "states_at_the_fermi_level_per_eV_per_atom_of_its_element": {"Y 4d": 0.47, "Rh 4d": 0.44, "Pd 4d": 0.16}}, "structure": {"cell": {"a": 6.913}, "sites": [["Y", "8c", 0.25, 0.25, 0.25], ["Rh", "4a", 0, 0, 0], ["Pd", "4b", 0.5, 0.5, 0.5]], "relaxed_in": "r²SCAN", "starting_structure": "a calculated one from the Alexandria database"}, "ground_state": {"method": "r²SCAN", "program": "our DFT code", "energy_above_hull_meV_per_atom": 17, "magnetic_order": "none"}, "notes_on_the_results": {"notes": ["Within 1.5 eV of the Fermi level the density of states, per eV and atom and averaged over about 0.1 eV, is highest (1.17) at the upper end of that range. Within 1.5 eV of the Fermi level it is lowest (0.32) at −0.50 eV."]}, "run_times": {"this_property": ["Our DFT code, r²SCAN single point with density of states (4 atoms, 9×9×9 k-mesh, 17×17×17 k-mesh for the density of states): 12 s on 4 vCPUs (AMD EPYC)."]}}